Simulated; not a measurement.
{"formula": "LaPd3Ga9", "space_group": "C2/m", "property": "Bader charges", "method": {"name": "r²SCAN, with Bader's analysis of the density", "program": "our DFT code", "known_error": "In our tests on over 100 crystals, our DFT code's and VASP's mean charges of an element differed by 0.01 e in the median, and by about 0.3 e at most, in perchlorates, where our DFT code's match a calculation with all the electrons."}, "notes": ["Sites are numbered by element in the order of the structure's list, and are given only where an element's atoms differ by 0.05 e or more.", "A Bader charge is not an oxidation state: in a salt it's usually smaller, and in an alloy it also counts how the atoms share the space.", "Our own script averages the atoms' charges, and gives any maximum of the density on a bond between two like atoms of a non-metal or metalloid to those atoms.", "Electrons between the atoms, as in an electride, count as an atom's unless the density has a maximum there."], "structure": {"cell": {"a": 5.516, "b": 12.67, "c": 6.842, "beta": 111.74}, "sites": [["La", "2a", 0, 0, 0], ["Pd", "2d", 0, 0.5, 0.5], ["Pd", "4e", 0.25, 0.25, 0], ["Ga", "2c", 0, 0, 0.5], ["Ga", "8j", 0.1004, 0.391, 0.213], ["Ga", "8j", 0.1803, 0.18, 0.3475]], "relaxed_in": "r²SCAN", "starting_structure": "a calculated one from the Alexandria database"}, "values": {"mean_charges_e": {"La": 1.44, "Pd": -0.69, "Ga": 0.07}, "charges_of_unlike_sites_e": {"Pd1": -0.74, "Pd2": -0.66, "Ga1": -0.06, "Ga2": 0.09, "Ga3": 0.08}, "mean_basin_volumes_Å3": {"La": 21.5, "Pd": 18.2, "Ga": 16.2}}, "ground_state": {"method": "r²SCAN", "program": "our DFT code", "energy_above_hull_meV_per_atom": 112, "magnetic_order": "none"}, "run_times": {"this_property": ["Our DFT code, r²SCAN single point with Bader charges (13 atoms, 384 k-points): 13 s on 16 vCPUs (AMD EPYC)."]}}